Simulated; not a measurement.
{"formula": "Ba4RhAsBr2", "space_group": "P2/m", "property": "relaxed structure and formation energy", "method": {"name": "r²SCAN+rVV10", "program": "dft"}, "notes": ["A learned potential took the relaxation's first steps, and DFT finished it. No distortion of lower symmetry was looked for, except any that an order of spins or orbitals brings, so the crystal may be unstable against one.", "The hull is built from a list of measured and predicted phases of these elements, in the same method. Most of those were relaxed by a learned potential and then loosely by DFT, which in a few left the potential's cell as it was.", "In our tests the cohesive energies of 22 transition metals missed by 0.4 eV per atom on average, and a compound carries its elements' errors in proportion.", "A label such as Ba1 counts that element's sites, in the structure's order.", "The formation energy is relative to bcc Ba, fcc Rh, grey As and solid Br₂.", "Our list of phases has no other structure of this formula, so none was compared."], "caution": "Some of these results are doubtful; see the notes after them.", "structure": {"cell": {"a": 7.987, "b": 4.627, "c": 8.273, "beta": 108.9}, "sites": [["Ba", "2m", 0.2481, 0, 0.7871], ["Ba", "2n", 0.2322, 0.5, 0.2126], ["Rh", "1a", 0, 0, 0], ["As", "1e", 0.5, 0.5, 0], ["Br", "1f", 0, 0.5, 0.5], ["Br", "1g", 0.5, 0, 0.5]], "relaxed_in": "r²SCAN+rVV10", "before_relaxation": {"source": "a calculated one from the Alexandria database", "space_group": "P2/m", "cell": {"a": 8.082, "b": 4.692, "c": 8.485, "beta": 108.8}, "sites": [["Ba", "2m", 0.25, 0, 0.7888], ["Ba", "2n", 0.2322, 0.5, 0.2104], ["Rh", "1a", 0, 0, 0], ["As", "1e", 0.5, 0.5, 0], ["Br", "1f", 0, 0.5, 0.5], ["Br", "1g", 0.5, 0, 0.5]]}}, "values": {"formation_energy_eV_per_atom": -1.497, "energy_above_hull_meV_per_atom": 1, "cohesive_energy_eV_per_atom": 4.09, "band_gap_eV": 1.08, "gap_is_direct": false, "least_direct_gap_eV": 1.3, "density_g_per_cm3": 5.09, "volume_Å3_per_atom": 36.16, "magnetic_order": "none", "dimensions_of_bonding": 3, "is_polar": false, "nearest_neighbours_Å": {"Ba–Rh": 3.05, "Ba–As": 3.18, "Ba–Br": 3.45}, "neighbours": {"Ba1": "1 Rh at 3.05 Å, 2 As at 3.19 Å and 3 Br (2 at 3.45 and 1 at 3.58 Å)", "Ba2": "2 Rh at 3.13 Å, 1 As at 3.18 Å and 3 Br (1 at 3.46 and 2 at 3.51 Å)", "Rh": "6 Ba (2 at 3.05 and 4 at 3.13 Å) [octahedron, angles 85 to 95°]", "As": "6 Ba (2 at 3.18 and 4 at 3.19 Å)", "Br1": "6 Ba (4 at 3.45 and 2 at 3.46 Å)", "Br2": "6 Ba (4 at 3.51 and 2 at 3.58 Å)"}, "lowest_mixture_of_other_formulas": [{"formula": "Ba2AsBr", "space_group": "R-3m", "share_of_atoms": 0.5, "formation_energy_eV_per_atom": -1.892, "structure_is_from": "OQMD"}, {"formula": "Ba3RhBr2", "space_group": "Immm", "share_of_atoms": 0.281, "formation_energy_eV_per_atom": -1.396, "structure_is_from": "Alexandria"}, {"formula": "Ba2Rh2Br", "space_group": "R-3m", "share_of_atoms": 0.156, "formation_energy_eV_per_atom": -0.943, "structure_is_by_analogy": true}, {"formula": "Ba3Rh", "space_group": "C2/m", "share_of_atoms": 0.062, "formation_energy_eV_per_atom": -0.191, "structure_is_by_analogy": true}], "energy_above_that_mixture_meV_per_atom": 1}, "notes_on_the_results": {"notes": ["Through its 2 As and 3 Br, Ba1 shares edges with 8 Ba, and corners with 9 Ba (Ba–As/Br–Ba 81 to 180°). Through its 1 As and 3 Br, Ba2 shares edges with 5 Ba, and corners with 10 Ba (Ba–As/Br–Ba 81 to 180°). That count leaves out Rh.", "No moments survive from a start with parallel spins.", "The band gap is indirect, from the zone-boundary point k = (0, 0.5, 0.5) to the zone-boundary point k = (0.5, 0, 0). The least direct gap lies at the zone-boundary point k = (0.5, 0, 0). Here k is in the reciprocal axes of the conventional cell.", "In our tests on compounds of Rh, Ir, Pd, Pt or Au with oxygen or a halogen, so narrow a gap in r²SCAN+rVV10 was typically 45 to 65% narrower than HSE06's, which may itself be too wide."], "on_the_method": {"known_error": "On compounds with a large volume per atom in our tests, it missed measured formation enthalpies by 0.06 eV per atom and volumes by 1.7% on average. Its competing phases and elements may have used any of our builds. Put on one zero, their energies agreed within 0.13 meV per atom in nine of ten, but about one magnetic run in fifty ended in another state."}}, "run_times": {"relaxation_and_ground_state": ["The learned potential PET-MAD, first guess at the structure, which DFT may not use (8 atoms): 17 s on 4 vCPUs (AMD EPYC).", "r²SCAN+rVV10 single point (8 atoms, 32 k-points, spin-polarised): 12 s on 4 vCPUs (Intel Xeon).", "r²SCAN+rVV10 relaxation (8 atoms, 32 k-points, 5 steps): 15 s on 4 vCPUs (Intel Xeon).", "r²SCAN+rVV10 relaxation (8 atoms, 140 k-points, 4 steps): 16 s on 16 vCPUs (Intel Xeon).", "r²SCAN+rVV10 single point with band energies (8 atoms, 32 k-points, bands at 97 k-points): 5 s on 16 vCPUs (AMD EPYC).", "r²SCAN+rVV10 single point with band energies (8 atoms, 32 k-points, bands at 37 k-points): 26 s on 4 vCPUs (Intel Xeon).", "Together these used 10 vCPU-minutes."]}}